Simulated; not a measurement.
{"formula": "CeIrAlH2", "space_group": "P6_3/mmc", "property": "Bader charges", "method": {"name": "r²SCAN, with Bader's analysis of the density", "program": "our DFT code", "known_error": "In our tests on over 100 crystals, our DFT code's and VASP's mean charges of an element differed by 0.01 e in the median, and by about 0.3 e at most, in perchlorates, where our DFT code's match a calculation with all the electrons."}, "notes": ["A Bader charge is not an oxidation state: in a salt it's usually smaller, and in an alloy it also counts how the atoms share the space.", "Our own script averages the atoms' charges, and gives any maximum of the density on a bond between two like atoms of a non-metal or metalloid to those atoms.", "Electrons between the atoms, as in an electride, count as an atom's unless the density has a maximum there.", "The values leave out spin–orbit coupling.", "The remaining notes are on the crystal's structure and ground state.", "r²SCAN leaves the 4f electron of trivalent Ce at the Fermi level, which can make an insulator a metal. A partly filled 4f shell has several states in r²SCAN, and a calculation can end in one that is up to 0.1 eV per atom above the lowest.", "r²SCAN can give a metal moments that are too large, or that the real one lacks, and can choose the wrong order."], "caution": "The crystal's structure or ground state is in some doubt; see the notes after the results.", "values": {"mean_charges_e": {"Ce": 1.66, "Ir": -2.37, "Al": 1.53, "H": -0.41}, "mean_basin_volumes_Å3": {"Ce": 19.5, "Ir": 29.6, "Al": 9.3, "H": 5.7}}, "structure": {"cell": {"a": 4.392, "c": 8.348}, "sites": [["Ce", "2a", 0, 0, 0], ["Ir", "2c", "1/3", "2/3", 0.25], ["Al", "2d", "1/3", "2/3", 0.75], ["H", "4f", "1/3", "2/3", 0.0484]], "relaxed_in": "r²SCAN", "starting_structure": "a calculated one from the Open Quantum Materials Database"}, "ground_state": {"method": "r²SCAN", "program": "our DFT code", "energy_above_hull_meV_per_atom": 76, "magnetic_order": "antiferromagnetic", "kind_of_order_is_decided_in_this_method": false}, "notes_on_the_results": {"notes": ["The remaining notes are on the crystal's structure and ground state.", "The magnetic order is undecided, since the states that were compared may fill their orbitals differently."]}, "run_times": {"this_property": ["Our DFT code, r²SCAN single point with Bader charges (20 atoms, 320 k-points, spin-polarised): 56 s on 16 vCPUs (AMD EPYC)."]}}